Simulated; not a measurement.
{"formula": "Ba3Si6O9N4", "space_group": "P3", "property": "surface energy and band edges", "of": {"face": "(1 0 -1 1)", "terminations": ["O, with Ba at 0.23 Å beneath it as cut", "O, with Ba at 0.15 Å beneath it as cut"]}, "method": {"name": "r²SCAN on a slab, with HSE06 for the band edges that are marked so", "program": "dft", "known_error": "We haven't tested such a face's values against measurement."}, "notes": ["The cut parts groups that share a corner in the crystal, and leaves the bridging O on only one of them. Such a face may bond again in a way that wasn't found, and lie much lower.", "The cut breaks 10.4 Ba–O (2.70 to 3.32 Å), 1.5 Ba–N (3.17 Å), 1.5 Si–N (1.73 Å) and 1.5 Si–O (1.65 Å) bonds per nm², besides 4.5 Ba–N (3.42 Å) contacts, for the two new faces together.", "The slab's two sides differ, so its energy and stress are their means, and any pair of numbers is in the order of the terminations.", "The slab is bare and stoichiometric. A learned potential (PET-OMat) chose its cut and starting positions, from which r²SCAN relaxed it, with its middle held. A reconstruction may have been missed.", "The remaining notes are on the crystal's structure and ground state.", "The gap in r²SCAN is typically 20 to 30% too narrow, by our tests."], "caution": "Some of these results are doubtful; see the notes after them.", "values": {"mean_surface_energy_J_per_m2": 1.24, "ionisation_energy_eV": null, "electron_affinity_eV": null, "mean_tensile_surface_stress_averaged_over_directions_N_per_m": 0.7, "outer_atoms_move_out_from_slab_middle_A": [{"O": -0.09}, {"O": -0.04}]}, "structure": {"cell": {"a": 7.256, "c": 6.796}, "sites": [["Ba", "1a", 0, 0, 0], ["Ba", "1b", "1/3", "2/3", 0.1277], ["Ba", "1c", "2/3", "1/3", 0.1891], ["Si", "3d", 0.0403, 0.7868, 0.4843], ["Si", "3d", 0.451, 0.0738, 0.6962], ["O", "3d", 0.0097, 0.7205, 0.257], ["O", "3d", 0.1188, 0.4107, 0.5447], ["O", "3d", 0.3924, 0.016, 0.9226], ["N", "1a", 0, 0, 0.5333], ["N", "3d", 0.4251, 0.2942, 0.6319]], "relaxed_in": "r²SCAN", "starting_structure": "a calculated one from the Materials Project", "slab": {"atoms": 110, "thickness_A": 23.1, "surface_cell": {"a": 7.26, "b": 9.94, "gamma": 111.4}}}, "ground_state": {"method": "r²SCAN", "program": "dft", "energy_above_hull_meV_per_atom": 0, "magnetic_order": "none"}, "notes_on_the_results": {"notes": ["Once relaxed, the slab seems to have an electric field inside, which tilts its levels from one face to the other. So its levels are unreliable, and aren't given as values.", "Relaxing moves O atoms by up to 1.1 Å, so the values are of a face that has rearranged, and may no longer end as it was cut."]}, "run_times": {"this_property": ["The learned potential PET-OMat, first guess at the structure, which DFT may not use (22 atoms): 12 s on 4 vCPUs (AMD EPYC).", "The learned potential PET-OMat, screening and relaxations of candidate slabs, 4 runs (at most 128 atoms): from 93 s (1 face) to 7.1 min (13 faces) on 16 vCPUs, summing to 14 min.", "r²SCAN single point, 14 runs: from 21 s (66 atoms, 4 k-points, cell with vacuum) to 10 min (110 atoms, 48 k-points, cell with vacuum) on 16 vCPUs, summing to 42 min.", "r²SCAN single point, 2 runs: 47 s (22 atoms, 54 k-points) and 58 s (44 atoms, 4 k-points, cell with vacuum) on 4 vCPUs (Intel Xeon).", "r²SCAN single point, 3 runs: from 16 s (22 atoms, 54 k-points) to 37 s (22 atoms, 36 k-points) on 4 vCPUs, summing to 77 s.", "r²SCAN single point (44 atoms, 9 k-points, cell with vacuum): 3 s on one H100 GPU.", "r²SCAN relaxation in a fixed cell (44 atoms, 9 k-points, cell with vacuum, 6 steps): 21 s on 16 vCPUs (AMD EPYC).", "r²SCAN relaxation in a fixed cell, 3 runs (cell with vacuum): from 39 s (66 atoms, 9 k-points, 8 steps) to 99 s (110 atoms, 6 k-points, 7 steps) on 16 vCPUs (Intel Xeon), summing to 3.3 min.", "r²SCAN single point with band energies, 2 runs (9 k-points, cell with vacuum): 93 s (66 atoms, bands at 20 k-points) and 2.8 min (110 atoms, bands at 17 k-points) on 16 vCPUs (Intel Xeon).", "r²SCAN single point with band energies, 2 runs (22 atoms, bands at 1 k-point): 20 s (18 k-points) and 23 s (3×3×3 k-mesh) on 4 vCPUs (Intel Xeon).", "HSE06 single point with band energies (22 atoms, 18 k-points, bands at 5 k-points): 19 s on 16 vCPUs (AMD EPYC).", "HSE06 single point, 2 runs (4 k-points, cell with vacuum): 51 s (44 atoms) and 1.9 min (66 atoms) on 16 vCPUs (Intel Xeon).", "Together these used 18 vCPU-hours and 3 s of an H100.", "These runs were for 4 cuts of its faces together."]}}